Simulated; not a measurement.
{"formula": "GeAs4Te7", "space_group": "P-3m1", "property": "band gap under pressure", "method": {"name": "r²SCAN+rVV10, from cells of slightly less and more volume with the shape and atoms relaxed, at 0 K", "program": "dft", "known_error": "In our tests of r²SCAN on nine mostly stiff crystals without moments, the gap's dE/d ln V was on average 1.0 eV from the measured one and its dE/dP 7 meV per GPa, though a soft crystal's error per GPa can be many times that."}, "notes": ["Its molecules, chains or layers are only weakly bound to one another, so the modulus, and any slope per GPa, is rough.", "The remaining notes are on the crystal's structure and ground state.", "The ground state's two gaps alone don't show whether spin–orbit coupling has inverted the bands.", "With spin–orbit coupling a gap in r²SCAN+rVV10 is usually too narrow, unless the bands are inverted, so it needn't be nearer the real one than the gap without."], "caution": "Some of these results are doubtful; see the notes after them.", "structure": {"cell": {"a": 4.076, "c": 23.197}, "sites": [["Ge", "1a", 0, 0, 0], ["As", "2d", "1/3", "2/3", 0.1554], ["As", "2d", "1/3", "2/3", 0.4211], ["Te", "1b", 0, 0, 0.5], ["Te", "2c", 0, 0, 0.2228], ["Te", "2d", "1/3", "2/3", 0.6471], ["Te", "2d", "1/3", "2/3", 0.9248]], "relaxed_in": "r²SCAN+rVV10", "starting_structure": "a calculated one from the Materials Project"}, "values": {"gap_slope_with_pressure_meV_per_GPa": -109, "gap_slope_with_log_volume_eV": 3.37, "least_direct_gap_slope_with_log_volume_eV": 3.38, "hydrostatic_bulk_modulus_GPa": 30.9}, "ground_state": {"method": "r²SCAN+rVV10", "program": "dft", "energy_above_hull_meV_per_atom": 21, "band_gap_eV": 0.33, "band_gap_with_spin_orbit_eV": 0.14, "magnetic_order": "none"}, "notes_on_the_results": {"notes": ["With 1% less and more volume (steps of 0.01 in ln V), and the shape and atoms relaxed, the pressure changes by +0.32 and −0.30 GPa, which is a bulk modulus of 30.9 GPa. Each 1% of volume changes a by 0.13% and c by 0.75%.", "The r²SCAN+rVV10 gap changes by −34 meV when squeezed and by +34 meV when stretched, so dE/d ln V is 3.37 eV and dE/dP is −109.4 meV per GPa.", "The least direct gap changes by −34 meV when squeezed and by +34 meV when stretched, so its dE/d ln V is 3.38 eV and its dE/dP is −109.5 meV per GPa.", "Its elastic constants give a hydrostatic bulk modulus of 33.4 GPa instead, so the modulus and any slopes are rough.", "Spin–orbit coupling more than halves the gap in r²SCAN+rVV10, so these values, which leave it out, may be far off.", "The remaining notes are on the crystal's structure and ground state.", "In r²SCAN+rVV10, a gap as narrow as this crystal's is often half the real one, or less."]}, "run_times": {"this_property": ["r²SCAN+rVV10 relaxation in a fixed cell, 5 runs (12 atoms, 144 k-points): from 20 s (1 step) to 76 s (5 steps) on 16 vCPUs, summing to 3.6 min.", "r²SCAN+rVV10 single point with band energies, 3 runs (12 atoms, 144 k-points, bands at 31 k-points): 7 to 25 s each on 16 vCPUs (AMD EPYC), summing to 41 s.", "Together these used 68 vCPU-minutes."]}}